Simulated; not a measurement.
{"formula": "BaSr3F8", "space_group": "Pm-3m", "property": "point defect", "of": {"defect": "O on F's site"}, "method": {"name": "r²SCAN supercell at one k-point, searched from several starting structures in PBEsol, relaxed in VASP, given its energies by single points in our DFT code, corrected for its size, and set against HSE06's band edges", "program": "VASP 6.6.1 for the supercells' structures, with our DFT code for their energies, our DFT code for the band edges and the permittivity, and pydefect 0.10.1 for the correction", "known_error": "Twenty-four acceptors' levels were 0.26 eV from measured ones on average, and mostly too deep; formation energies were 0.5 eV off for Schottky and Frenkel pairs, nearly all in halides, and a like calculation of neutral oxygen vacancies was 0.8 eV off. All those tests but the oxygen vacancies' had VASP's energies for the supercells, and not our DFT code's. The cells weren't relaxed again in our DFT code, which would usually change the energies only slightly. A capture's relaxation and emission peak are more sensitive to that."}, "notes": ["The remaining notes are on the crystal's structure and ground state.", "The gap of a halide in r²SCAN is typically 25 to 35% too narrow, by our tests."], "caution": "Some of these results are doubtful; see the notes after them.", "values": {"host_band_gap_eV": 8.62, "stable_charges": [2, 1, 0, -1], "transition_levels": [{"charges": "+2/+1", "above_valence_band_eV": 0.58, "below_conduction_band_eV": 8.05}, {"charges": "+1/0", "above_valence_band_eV": 1.83, "below_conduction_band_eV": 6.8}, {"charges": "0/-1", "above_valence_band_eV": 4.34, "below_conduction_band_eV": 4.29}], "formation_energy_with_fermi_level_at_valence_band_top_eV": {"+3": -0.33, "+2": -1.03, "+1": -0.45, "0": 1.38, "-1": 5.71}, "formation_energy_with_fermi_level_in_mid_gap_eV": 1.38, "growth_for_these_energies": {"favours_the_defect": "most", "chemical_potentials_from_elements_at_0_K_eV": {"O": -1.1, "F": -3.94}, "in_equilibrium_with": ["the phases into which the crystal would decompose, in its place", "O₂ gas at 1000 K and 1 bar", "solid SrF₂ from the Materials Project", "solid SrO from the Materials Project"]}, "unpaired_electrons": {"+2": 1, "+1": null, "0": 1, "-1": 0}, "capture_of_a_carrier": {"charge_before": -1, "captures": "hole", "zero_phonon_line_eV": 4.34, "relaxation_energy_eV": null, "mean_phonon_energy_meV": null, "huang_rhys_factor": null, "classical_barrier_to_nonradiative_capture_eV": null, "emission_peak_if_radiative_eV": null, "emission_width_at_300_K_eV": null}}, "structure": {"cell": {"a": 5.894}, "sites": [["Ba", "1a", 0, 0, 0], ["Sr", "3c", 0, 0.5, 0.5], ["F", "8g", 0.2574, 0.2574, 0.2574]], "relaxed_in": "r²SCAN", "starting_structure": "a calculated one from the Alexandria database"}, "ground_state": {"method": "r²SCAN", "program": "our DFT code", "energy_above_hull_meV_per_atom": 14, "magnetic_order": "none"}, "notes_on_the_results": {"notes": ["Charges from +3 to −1 were calculated, in a supercell of 48 atoms whose images lie 10.2 Å apart. There, at one mean-value k-point, away from Γ, VASP relaxed 20 defect structures with PBEsol, and then, with r²SCAN, the best at each charge that the defect held. A relaxation stops, often at its first step in the second functional, once it is predicted to gain under 4 meV more in the first or 8 meV in the second, and that gain is counted. One that runs out of steps may have up to 50 meV left. The size correction (after Kumagai and Oba) uses a static permittivity of 7.0.", "Aligned by the mean electrostatic potential, HSE06's valence-band top lies 1.02 eV below r²SCAN's, and its conduction-band bottom 0.39 eV above r²SCAN's, whose gap is 7.22 eV with the supercell's settings. Unless it is said below, a deep level stays put while those edges move, so its depth changes by that edge's shift.", "The formation energies and levels are from single points in our DFT code with r²SCAN, at the same k-point, on the structures that VASP relaxed: the perfect cell's and the defect's at charges of +3, +2, +1, 0 and −1. The elements' energies are our DFT code's too, as the chemical potentials are. The structures, the spins, the orbitals that decide which states count and the relaxation that follows a capture are VASP's. So are r²SCAN's own gap and band edges above, and the energy by which the perfect crystal traps a carrier, which therefore compares only roughly with the energies here.", "At a charge of −1, it has 3 Sr at 2.40 Å, 1 Ba at 2.51 Å and 6 F at 2.97 to 3.12 Å, where F had 3 Sr at 2.53 Å, 1 Ba at 2.63 Å and 6 F at 2.86 to 3.03 Å. At a charge of 0, with one unpaired electron and 91% of the atoms' spin on one O, it has 1 Ba at 2.56 Å, 3 Sr at 2.57 Å and 6 F at 2.86 to 3.05 Å, where F had 3 Sr at 2.53 Å, 1 Ba at 2.63 Å and 6 F at 2.86 to 3.03 Å. At a charge of +1, with two unpaired electrons and 79% of the atoms' spin on one O, it has 6 F at 2.25 to 3.18 Å and 1 Sr at 2.56 Å, where F had 3 Sr at 2.53 Å, 1 Ba at 2.63 Å and 6 F at 2.86 to 3.03 Å (of which 1 Ba is now 2.94 Å away and 2 Sr are now 2.78 Å away), and lies 0.3 Å off the site. At a charge of +2, with one unpaired electron and 63% of the atoms' spin on one O, it has 3 F at 1.45 to 2.34 Å and 1 Sr at 2.67 Å, where F had 3 Sr at 2.53 Å, 1 Ba at 2.63 Å and 6 F at 2.86 to 3.03 Å (of which 1 Ba is now 3.85 Å away, 2 Sr are now 2.82 to 2.91 Å away and 3 F are now 3.74 to 3.83 Å away), and lies 1.2 Å off the site, and one F atom has moved 2.0 Å towards the defect's site.", "At a charge of +3 it or the atoms near it can rearrange, but the best such structure that was found misses being stable by 0.70 eV where it comes nearest: it has 3 F at 1.56 to 1.81 Å, where F had 3 Sr at 2.53 Å, 1 Ba at 2.63 Å and 6 F at 2.86 to 3.03 Å (of which 1 Ba is now 3.67 Å away, 3 Sr are now 2.79 to 3.11 Å away and 3 F are now 3.63 to 3.81 Å away), and lies 1.1 Å off the site, and one F atom has moved 1.3 Å towards the defect's site.", "These energies put the crystal 14 meV per atom above its competing phases of other formulas, which is within the functional's error, so it is taken as level with them, which narrows the chemical potentials' range or fixes them.", "At a charge of −1 the defect can capture a hole from the valence-band top, which frees 4.34 eV. The energy that the atoms then give to phonons is too sensitive to the small forces that were left on the initial structure, so it isn't given, and nor is what follows from it. Any error in HSE06's gap passes into these energies. The hole is taken from its band's edge, though by this method it first traps itself in this crystal, by 1.59 eV, which would lower the zero-phonon line by as much.", "The spin isn't settled, since with no unpaired electrons the charge of +1 lies only about 0.10 eV higher than with two.", "Where this defect's charge is +3 or +2, an atom has left its site, or a carrier lies some way off, so the defect has no clear centre. The size correction's point charge is then put at whichever of several places, among the defect's parts, makes the correction largest. One point charge describes so extended a defect only roughly, so those energies and their levels are less sure.", "F₂ and O₂ are taken as no richer than at 1000 K and 1 bar, and all else is at 0 K. With the Fermi level less than 0.51 eV above the valence-band top, or less than 2.91 eV below the conduction-band bottom, its energy is below zero, so it would form until it had pushed the Fermi level back.", "The size correction reaches 2.9 eV, so the energy at a charge of +3 is less sure. The level (+2/+1) lies inside r²SCAN's own valence band, and would leave the gap if it moved with that edge to HSE06's. By this method, the last hole at a charge of +2 is bound hardly more deeply, if at all, than one that traps itself in the perfect crystal, which gains 1.59 eV with its self-interaction avoided. So it may belong or pass to the host, and that charge may not be stable. Each charge's spin was chosen at a k-point that splits degenerate levels, and in PBEsol unless another came close there, so a higher one may be the true one. Only the nearest neighbours are listed, so longer bonds may be left out. HSE06 often makes so wide a gap too narrow, by a few tenths of an eV or, in the widest, by over 2 eV, so levels may lie further from one edge or both than is given, and one just inside the true gap may be missed. The edges' error also passes into the formation energies of charged states, and of those with a shallow or localised carrier."]}, "run_times": {"this_property": ["Our DFT code, r²SCAN single point (12 atoms, 54 k-points): 6 s on 4 vCPUs (AMD EPYC).", "Our DFT code, HSE06 single point (12 atoms, 32 k-points): 12 s on 16 vCPUs (AMD EPYC).", "Our DFT code, r²SCAN single point with band energies (12 atoms, 5×5×5 k-mesh, bands at 4 k-points): 7 s on 4 vCPUs (AMD EPYC).", "Our DFT code, r²SCAN DFPT Γ-point phonons, permittivity and Born charges with their ground state (12 atoms, 54 k-points, further k-points of its own for the field's response): 15 s on 16 vCPUs (AMD EPYC).", "pydefect, finite-size charge corrections, 23 runs: 2 to 3 s each on 4 vCPUs (AMD EPYC), summing to 57 s.", "Our DFT code, r²SCAN single point, 6 runs (48 atoms, 1 k-point): from 11 s (charged cell) to 36 s (spin-polarised, charged cell) on 4 vCPUs (Intel Xeon), summing to 2.2 min.", "Its runs, timed or not, include those on the perfect crystal, and any on an element, but not those behind its hull of competing phases."]}}